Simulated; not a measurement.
{"step": "WOBr3* → WOBr2* + Br*", "face": "W(110)", "about": "Part of a network of reactions for the thermal atomic layer deposition of W on itself. The slab was cut from the crystal at rev-vdW-DF2's lattice (a = 3.172 Å), and is 6.7 Å thick, with its lowest 50% of atoms held. In rev-vdW-DF2's tests of this slab with Cl, CO and an adatom, a finer k-mesh than the energies' moved an energy of adsorption by up to 0.04 eV (2.1%), a wider cell (where the site was the same) by 0.010 eV (0.5%), and more held layers by 0.02 eV (0.8%), where the percentages are of those energies' mean size.", "method": "Plane-wave PAW DFT in our DFT code. rev-vdW-DF2 made the structures and vibrations, from starts that learned potentials proposed, and r²SCAN+rVV10, optB88-vdW and RPBE are single points on those structures. optB88-vdW is close kin to rev-vdW-DF2, so their agreement shows little, and RPBE has no dispersion, so it binds large fragments too weakly. A star marks what is adsorbed. Each fragment is alone in its cell on a clean face, where a film that grows is crowded and rough. Energies are electronic, with no zero-point energy unless they say so. The slab is W64, with its lowest 32 atoms held, in a cell of 1.14 nm² by 22.5 Å, with a dipole correction. Its k-mesh is 3×3 for structures and 3×3 for energies, which are extrapolated from a Gaussian smearing of 0.2 eV. Each energy had a search for lower electronic states. rev-vdW-DF2's also tested for a magnet, and the other methods have spin only where it found one. Wavenumbers are with the slab held still, so by the reduced mass the stretch of a bond to one of its atoms is too low, by up to about half where that atom is much the lighter. Reactants and products are each at their lowest found, and apart, from runs that aren't among those timed here. Atoms count as bonded within 1.22 times the sum of their covalent radii plus 0.1 Å, and hollows of different stacking aren't told apart.", "search": "The learned potential PET-MAD began 18 scans and 40 guesses with the bonds half made, and refined the lowest, which it also tried at 24 other places. Another learned potential climbed from 32 copies of the lowest tops. A second search began from a low pose of WOBr3* that DFT had relaxed, and DFT also tried pulling that apart. DFT tried 3 of the lowest paths, and a lower one may exist. Moves between sites and conformers are taken to be faster than the step. One calculator jumped between all these structures, which is the likely cause of any warning on its trajectory's energy.", "known_errors": ["Against 15 barriers of small molecules on Ru, Rh, Ir and NiAl, derived from measurements (three are those of functionals that match molecular beams, one of them RPBE), the mean absolute error was 0.41 eV (46% of the mean size) in rev-vdW-DF2, 0.50 (55%) in r²SCAN+rVV10, 0.35 (39%) in optB88-vdW and 0.16 (18%) in RPBE. On average rev-vdW-DF2 put the 7 from the gas 0.56 eV (77%) too low, the 5 splittings on the surface 0.29 eV (31%) too low and the 3 recombinations 0.28 eV (22%) too high. In rev-vdW-DF2, 29 differences between them of over 0.2 eV (0.87 on average) were 58% off, and 86% had the right sign. So rev-vdW-DF2 missed our pass mark (0.2 eV and 25%, with differences under 50% off and 85% right in sign). RPBE met it. Trends between faces are barely tested. No measured case had a halogen, a precursor or a large ligand, or was on Mo or a silicide.", "In all 26 whole reactions that were checked against tabulated enthalpies (of metal halides, carbonyls and RuO₄), all four methods put the way from the gaseous precursor to the film too far uphill, by a mean 1.6 to 1.9 eV a molecule (47% to 57% of the mean size). Their spread doesn't show this error, and how it's shared among the steps is unknown.", "A random 162 steps were searched again on PET-MAD alone, about three times as hard and from another seed. In rev-vdW-DF2 its top was over 0.1 eV lower (about 14% of a typical barrier) in 24, and that much higher in 11. Only 10 of the lower ones were converged saddles that lead to the products, and those were at most 0.5 eV lower.", "As a test of the program alone, VASP made r²SCAN+rVV10 single points on the same structures for 1099 steps of smaller fragments without spin. Its barriers differed from our DFT code's by a mean 0.004 eV (0.6% of their mean size), and by at most 0.03."], "outcome": "The top is a saddle that was converged on DFT's forces, with a negative curvature along its mode. DFT relaxations from its two sides gave the structures before and after it. Those could stop at 0.05 eV/Å, so either may be a shelf and no true minimum. It's the highest point of a path of several stages, not all of which DFT followed.", "top_above_the_reactants_eV": {"rev-vdW-DF2": 0.12, "r²SCAN+rVV10": 0.09, "optB88-vdW": 0.11, "RPBE": 0.23, "range": "0.14 eV, 102% of their mean size (0.03 eV without RPBE)"}, "reaction_energy_eV": {"rev-vdW-DF2": -0.36, "r²SCAN+rVV10": -0.46, "optB88-vdW": -0.35, "RPBE": -0.28, "range": "0.18 eV, 50% of their mean size (0.11 eV without RPBE)", "signs": "agree"}, "rates": {"about": "By transition-state theory, at kT/h over the highest in free energy of the top and the two sides, with no tunnelling, diffusion or count of equivalent paths. Where two fragments meet, a constant is per site, and is to be multiplied by both coverages. The adsorbate's atoms vibrate harmonically on a rigid slab, with imaginary modes and those under 50 cm⁻¹ raised to that, which understates the entropy of what is loosely bound.", "°C": [200, 300, 400], "forward": {"rev-vdW-DF2_zero_point_change_to_the_top_eV": -0.01, "rev-vdW-DF2_prefactor_over_the_top_at_300_°C_per_s": "2.2e+12", "log10_rate_constant_per_s": {"rev-vdW-DF2": [11.1, 11.4, 11.5], "r²SCAN+rVV10": [11.5, 11.7, 11.8], "optB88-vdW": [11.2, 11.4, 11.6], "RPBE": [10.0, 10.4, 10.7], "range": [1.5, 1.3, 1.1], "range_without_RPBE": [0.4, 0.3, 0.3]}}, "backward": {"rev-vdW-DF2_zero_point_change_to_the_top_eV": 0.0, "rev-vdW-DF2_prefactor_over_the_top_at_300_°C_per_s": "2.5e+12", "log10_rate_constant_per_s": {"rev-vdW-DF2": [7.3, 8.2, 8.8], "r²SCAN+rVV10": [6.6, 7.6, 8.3], "optB88-vdW": [7.5, 8.4, 9.0], "RPBE": [7.0, 7.9, 8.6], "range": [0.9, 0.8, 0.7], "range_without_RPBE": [0.9, 0.8, 0.7]}}}, "in_rev-vdW-DF2": {"apart": {"WOBr3*": "W to 4 W; Br to 3 W; Br to 1 W (×2); O to 1 W", "WOBr2*": "W to 4 W; Br to 1 W (×2); O to 3 W", "Br*": "Br to 3 W"}, "along_the_path": {"before": {"eV_against_the_top_on_the_structures_mesh": -0.01, "parting_W1–Br2_Å": 2.69, "bonded": "W to 3 W; Br to 2 W; Br to 3 W; Br to 1 W; O to 1 W"}, "top": {"eV_against_the_top_on_the_structures_mesh": 0.0, "parting_W1–Br2_Å": 2.78, "bonded": "W to 3 W; Br to 2 W; Br to 3 W; Br to 1 W; O to 1 W"}, "after": {"eV_against_the_top_on_the_structures_mesh": -0.5, "parting_W1–Br2_Å": 4.36, "bonded": "W to 4 W; Br to 3 W (×2); Br to 2 W; O to 1 W"}}, "at_the_top": {"bonds_to_the_slab_Å": {"W1–W(s)": [2.51, 2.56, 2.95], "Br2–W(s)": [2.7, 2.81], "Br3–W(s)": [2.72, 2.85, 2.87], "Br4–W(s)": [2.76], "O5–W(s)": [1.94]}, "own_bonds_Å": {"W1–Br2": 2.78, "W1–Br3": 2.76, "W1–Br4": 2.62, "W1–O5": 1.91}, "bader_charge_e": -1.55, "bader_charges_e": {"W1": 0.92, "Br2": -0.46, "Br3": -0.46, "Br4": -0.53, "O5": -1.03}, "work_function_eV": {"clean": 5.02, "with_it": 4.63}, "d_band_centre_of_the_bonded_atoms_when_clean_eV": 0.0, "largest_move_of_a_slab_atom_Å": 0.27, "wavenumbers_cm-1": "12i 42 58 67 78 90 102 115 137 152 158 191 249 440 596", "structure_Å": "W1 0.00 0.00 2.06; Br2 -0.76 2.66 2.34; Br3 1.41 -2.37 2.26; Br4 -2.21 -1.16 2.86; O5 1.71 0.85 2.16; W(s) 0.17 -1.51 -0.01; W(s) -0.77 1.15 -0.04; W(s) 2.08 1.07 0.26; W(s) -1.69 3.72 0.04; W(s) 1.12 -4.11 0.01; W(s) 2.99 -1.56 0.01; W(s) -2.55 -1.49 0.14"}}, "doubts": ["Some of these results are doubtful; see the notes after them."], "notes_on_the_results": {"doubts": ["WOBr3* is 0.12 eV higher in rev-vdW-DF2 in the lowest pose found with no bond past the usual limit."]}, "run_times": ["a search for a fragment's poses with the learned potential PET-MAD (69 atoms): 465 s on 16 vCPUs (Intel Xeon).", "a search for a step's saddles with the learned potential PET-MAD, 2 runs (69 atoms): 245 to 692 s each on 16 vCPUs (AMD EPYC, Intel Xeon).", "rev-vdW-DF2 search for a saddle and its ends in our DFT code, with the learned potential PET-MAD choosing the steps, 6 runs (69 atoms): 757 to 2,223 s each on 16 vCPUs (AMD EPYC, Intel Xeon).", "rev-vdW-DF2 relaxation of a slab in our DFT code (64 atoms): 78 s on 16 vCPUs (Intel Xeon).", "rev-vdW-DF2 single point on a slab in our DFT code, with a search for lower electronic states, 3 runs (64 to 69 atoms): 35 to 445 s each on 16 vCPUs (AMD EPYC).", "r²SCAN+rVV10 single point on a slab in our DFT code, with a search for lower electronic states, 2 runs (64 to 69 atoms): 141 to 196 s each on 16 vCPUs (AMD EPYC, Intel Xeon).", "optB88-vdW single point on a slab in our DFT code, with a search for lower electronic states, 2 runs (64 to 69 atoms): 61 to 75 s each on 16 vCPUs (AMD EPYC).", "RPBE single point on a slab in our DFT code, with a search for lower electronic states, 2 runs (64 to 69 atoms): 36 to 73 s each on 16 vCPUs (AMD EPYC, Intel Xeon).", "searches for saddles and their ends with a learned potential, and not DFT (69 atoms): 24 s on one shared H100.", "rev-vdW-DF2 force constants of an adsorbate by finite differences in our DFT code (69 atoms): 781 s on 16 vCPUs (AMD EPYC)."]}